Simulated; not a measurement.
{"formula": "C16H12F2N2O", "space_group": "P-1", "property": "relaxed structure and formation energy", "method": {"name": "r²SCAN+rVV10", "program": "dft", "known_error": "On molecular and organic crystals with hydrogen in our tests, none with a Hubbard U, it put 14 formation energies 0.1 eV per atom below their measured enthalpies, and made volumes 5% too small, on average. Its competing phases and elements may have used any of our builds. Put on one zero, their energies agreed within 0.13 meV per atom in nine of ten, but about one magnetic run in fifty ended in another state."}, "notes": ["The hull is built from a list of measured and predicted phases of these elements, in the same method. Most of those were relaxed by a learned potential and then loosely by DFT, which in a few left the potential's cell as it was.", "The formation energy leaves out zero-point energy, which matters with so much hydrogen.", "The cohesive energy is relative to free atoms, and not to free molecules.", "An organic compound can lie far above the hull and still keep, since its bonds change only over high barriers.", "The groups are judged by their atoms' distances, and leave out bonds to metals.", "A label such as C1 counts that element's sites, in the structure's order.", "The formation energy is relative to graphite, H₂ molecules, O₂ molecules, N₂ molecules and F₂ molecules.", "Our list of phases has no other structure of this formula, so none was compared.", "In a crystal of molecules, the gap in r²SCAN+rVV10 was typically 35 to 45% narrower than by G₀W₀ in our tests."], "structure": {"cell": {"a": 7.124, "b": 7.978, "c": 12.682, "alpha": 91.56, "beta": 104.31, "gamma": 115.68}, "sites": [["C", "2i", 0.0266, 0.3153, 0.4063], ["C", "2i", 0.0227, 0.2598, 0.9542], ["C", "2i", 0.0241, 0.2115, 0.0575], ["C", "2i", 0.0654, 0.0423, 0.6873], ["C", "2i", 0.1239, 0.0616, 0.3992], ["C", "2i", 0.1653, 0.7897, 0.6777], ["C", "2i", 0.1696, 0.2416, 0.445], ["C", "2i", 0.1741, 0.4394, 0.9424], ["C", "2i", 0.1763, 0.3389, 0.1524], ["C", "2i", 0.2084, 0.9671, 0.7244], ["C", "2i", 0.2346, 0.8219, 0.3953], ["C", "2i", 0.3227, 0.7135, 0.7227], ["C", "2i", 0.3192, 0.6556, 0.8356], ["C", "2i", 0.3247, 0.515, 0.1435], ["C", "2i", 0.3256, 0.5693, 0.0387], ["C", "2i", 0.465, 0.7871, 0.931], ["H", "2i", 0.0646, 0.4546, 0.4424], ["H", "2i", 0.0914, 0.9264, 0.9327], ["H", "2i", 0.0916, 0.8371, 0.1198], ["H", "2i", 0.1031, 0.181, 0.725], ["H", "2i", 0.0731, 0.713, 0.3921], ["H", "2i", 0.1761, 0.2962, 0.2326], ["H", "2i", 0.2512, 0.8276, 0.3119], ["H", "2i", 0.3169, 0.3205, 0.5118], ["H", "2i", 0.3536, 0.0487, 0.792], ["H", "2i", 0.3602, 0.7937, 0.4477], ["H", "2i", 0.4432, 0.6146, 0.2155], ["H", "2i", 0.422, 0.0723, 0.0767], ["O", "2i", 0.2696, 0, 0.4441], ["N", "2i", 0.1751, 0.4863, 0.8404], ["N", "2i", 0.4699, 0.7451, 0.0304], ["F", "2i", 0.2873, 0.5639, 0.6513], ["F", "2i", 0.4684, 0.1505, 0.2675]], "relaxed_in": "r²SCAN+rVV10", "before_relaxation": {"source": "a measured one from the Crystallography Open Database", "space_group": "P-1", "cell": {"a": 7.471, "b": 8.149, "c": 13.09, "alpha": 91.38, "beta": 105.63, "gamma": 115.66}, "sites": [["C", "2i", 0.0269, 0.3256, 0.3976], ["C", "2i", 0.0335, 0.2681, 0.9546], ["C", "2i", 0.0357, 0.2226, 0.0541], ["C", "2i", 0.0601, 0.026, 0.6851], ["C", "2i", 0.1233, 0.0807, 0.3963], ["C", "2i", 0.159, 0.7803, 0.6826], ["C", "2i", 0.1665, 0.2569, 0.4372], ["C", "2i", 0.1784, 0.4432, 0.9436], ["C", "2i", 0.1811, 0.3477, 0.1466], ["C", "2i", 0.1994, 0.9555, 0.7237], ["C", "2i", 0.2389, 0.8484, 0.3992], ["C", "2i", 0.3123, 0.7075, 0.7287], ["C", "2i", 0.3145, 0.6531, 0.8391], ["C", "2i", 0.322, 0.5183, 0.1388], ["C", "2i", 0.323, 0.5702, 0.0368], ["C", "2i", 0.4558, 0.7812, 0.9325], ["H", "2i", 0.058, 0.4444, 0.4253], ["H", "2i", 0.0607, 0.8931, 0.9392], ["H", "2i", 0.0638, 0.8165, 0.1062], ["H", "2i", 0.0898, 0.1438, 0.7137], ["H", "2i", 0.1079, 0.7554, 0.4031], ["H", "2i", 0.1814, 0.3139, 0.214], ["H", "2i", 0.2374, 0.8463, 0.3256], ["H", "2i", 0.2905, 0.3292, 0.4916], ["H", "2i", 0.323, 0.0273, 0.7786], ["H", "2i", 0.3501, 0.8245, 0.4404], ["H", "2i", 0.4177, 0.6009, 0.2006], ["H", "2i", 0.4519, 0.1021, 0.0753], ["O", "2i", 0.2708, 0.0255, 0.4417], ["N", "2i", 0.1764, 0.4876, 0.843], ["N", "2i", 0.4629, 0.7432, 0.0298], ["F", "2i", 0.2775, 0.56, 0.6601], ["F", "2i", 0.4887, 0.1598, 0.262]]}}, "values": {"formation_energy_eV_per_atom": -0.173, "energy_above_hull_meV_per_atom": 294, "cohesive_energy_eV_per_atom": 5.19, "band_gap_eV": 2.09, "gap_is_direct": false, "least_direct_gap_eV": 2.15, "density_g_per_cm3": 1.53, "volume_Å3_per_atom": 9.42, "magnetic_order": "none", "covalent_groups_of_non_metals_per_formula_unit": {"C16H12F2N2O": 1}, "dimensions_of_bonding": 0, "is_polar": false, "nearest_neighbours_Å": {"C–H": 1.08, "C–N": 1.31, "C–O": 1.35, "C–C": 1.37, "C–F": 1.37}, "neighbours": {"C1, C2, C3, C4, C7, C9, C10 and C14": "1 H at 1.08 to 1.09 Å and 2 C at 1.37 to 1.41 Å (C–C–C 119 to 121°)", "C5": "1 O at 1.35 Å and 2 C at 1.40 Å", "C6": "3 C (2 at 1.39 and 1 at 1.50 Å)", "C8, C13 and C15": "1 N at 1.31 to 1.36 Å and 2 C at 1.41 to 1.52 Å", "C11": "3 H at 1.09 Å and 1 O at 1.43 Å", "C12": "2 F at 1.37 and 1.38 Å and 2 C at 1.50 and 1.52 Å", "C16": "1 H at 1.09 Å, 1 N at 1.31 Å and 1 C at 1.42 Å (N–C–C 122°)", "H1, H2, H3, H4, H5, H6, H7, H8, H9, H10, H11 and H12": "1 C at 1.08 to 1.09 Å", "O": "2 C at 1.35 and 1.43 Å (117° apart)", "N1 and N2": "2 C at 1.31 to 1.36 Å (117° apart)", "F1 and F2": "1 C at 1.37 to 1.38 Å"}, "lowest_mixture_of_other_formulas": [{"formula": "C", "share_of_atoms": 0.47}, {"formula": "NH4F", "space_group": "P-43m", "share_of_atoms": 0.364, "formation_energy_eV_per_atom": -0.962, "structure_is_from": "our own calculations"}, {"formula": "H2O", "space_group": "R-3", "share_of_atoms": 0.091, "formation_energy_eV_per_atom": -1.067, "structure_is_from": "the Materials Project"}, {"formula": "CH4", "space_group": "I-43m", "share_of_atoms": 0.076, "formation_energy_eV_per_atom": -0.258, "structure_is_from": "the Materials Project"}], "energy_above_that_mixture_meV_per_atom": 294}, "measured": ["Measured at an unlisted temperature: a = 7.471 Å, b = 8.149 Å, c = 13.090 Å, α = 91.38°, β = 105.63° and γ = 115.66° (Xie et al., Organic & biomolecular chemistry, 2020; COD 7157263). The relaxed volume is 8.9% smaller. In the measured cell, the relaxed fractional coordinates put every atom but H within 0.21 Å of its measured place, and every H within 0.33 Å. A measured place of H is often rough, above all where it was found with X-rays, which hardly see H and put it too near the atom that it is bonded to."], "notes_on_the_results": {"notes": ["DFT reaches this structure both by itself and after a learned potential has taken the relaxation's first steps. No distortion of lower symmetry was looked for, except any that an order of spins or orbitals brings, so the crystal may be unstable against one.", "Its volume ends 9% smaller than in the measured structure from which it began. The calculation leaves out thermal and zero-point expansion.", "The strongest bonds, judged by their lengths, form separate C₁₆H₁₂ON₂F₂ groups, and the shortest contact between those is H–H at 2.15 Å. Between atoms other than H it is O–F at 2.95 Å.", "The NH₄F in the mixture lies 11 meV per atom below a measured form, which is in space group P6_3mc (COD 2107259).", "No moments survive from a start with parallel spins.", "The band gap is indirect, from the zone-boundary point k = (0.5, −0.5, 0) to the zone-boundary point k = (0, 0, 0.5). The least direct gap lies at the zone-boundary point k = (0, 0, 0.5). Here k is in the reciprocal axes of the conventional cell."]}, "run_times": {"relaxation_and_ground_state": ["The learned potential PET-MAD, first guess at the structure, which DFT may not use (66 atoms): 22 s on 4 vCPUs (Intel Xeon).", "r²SCAN+rVV10 single point, 2 runs (66 atoms, 18 k-points, spin-polarised): 26 to 28 s each on 16 vCPUs (Intel Xeon).", "r²SCAN+rVV10 relaxation, 5 runs (66 atoms): from 26 s (12 k-points, 6 steps) to 52 s (12 k-points, 12 steps) on 16 vCPUs (Intel Xeon), summing to 3.4 min.", "r²SCAN+rVV10 single point with band energies, 2 runs (66 atoms, 18 k-points): 33 s (bands at 45 k-points) and 41 s (bands at 95 k-points) on 16 vCPUs (Intel Xeon).", "Together these used 90 vCPU-minutes."]}}